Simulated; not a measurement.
{"material": "monolayer α-In₂Se₃ (octahedral In down) on Re(0001)", "family": "contacts to monolayer semiconductors", "design": {"channel": "octa-down-In2Se3", "contact": "Re", "face": null}, "system": "monolayer α-In₂Se₃ (octahedral In down) on Re(0001)", "channel": "α-In₂Se₃ (octahedral In down)", "contact": "Re", "contact_structure": "hcp", "contact_face": "(0001)", "method": "One unstrained sheet on a slab of the contact, relaxed in r²SCAN+rVV10 by our DFT code, with 0.1 eV of Gaussian smearing, from a structure that the learned potential PET-MAD had chosen and relaxed. The free sheet's HSE06 band edges, with spin–orbit shifts from r²SCAN in VASP, are placed by the electrostatic potential at the sheet's innermost atoms. The values are the cells' weighted mean.", "check_against_measurements": {"summary": "Against published spectra of 18 monolayers on clean conductors (such as those of Bruix et al.), hole barriers were 0.20 eV off (root mean square, and 0.64 at worst), and the change from one channel to another 0.13 eV off, while three monolayer transistors' electron barriers (Xing et al. and Liu et al.) were 0.16 to 0.63 eV under the calculated ones. The change from one contact to another is much less sure: in those spectra it was 0.23 eV off, no better than predicting no change (0.20), and in devices, mostly of thicker flakes that were calculated as one sheet, it was 0.34 eV off against 0.42, a gain that rests on one laboratory's series, with only 5 of 14 large calculated changes measured at half their size or more. One more measured contact gave no result, as its relaxation didn't settle. A later comparison, with one spectrum each of MoSSe, WSSe, PtTe₂, phosphorene, arsenene and PbI₂ (such as that of Sakano et al.), was worse: their hole barriers were 0.38 eV off (0.73 for phosphorene), and a change of channel 0.41 eV, against 0.73 for predicting none. Beyond those, only the dichalcogenides of Mo and W, PtSe₂, InSe and GaSe were compared. The other properties, the metallic compounds and most of the other contacts weren't.", "properties": {"electron barrier": {"bar": "missed, with an error of 0.23 eV in a change of contact in spectra, against 0.20 for predicting no change, though it met the bar in devices and, over all the spectra, for a change of channel", "least_change_taken_as_resolved": "0.45 eV"}, "hole barrier": {"bar": "missed, with an error of 0.23 eV in a change of contact in spectra, against 0.20 for predicting no change, though it met the bar in devices and, over all the spectra, for a change of channel", "least_change_taken_as_resolved": "0.45 eV"}}, "failed": {"a barrier's change between two contacts, against spectra": "an error in a change of 0.23 eV, against a bar of 0.40 and 0.20 for predicting no change, though it beat that against devices"}}, "limits": "This is an ideal, clean and static contact to an undoped sheet, unlike a metal that is evaporated straight onto one. The free sheet's edges are moved rigidly, which leaves out the contact's screening of the gap and the mixing of their states. Barriers read from transistors can be far lower. Only pure Fe, Co and Ni have spin, and no charge density wave is looked for, though a contact's free top layer can relax into one. The sheet can shift one thin slab's work function by up to about 0.3 eV.", "notes": ["its edges are moved with the potential at its middle, so once carriers enter a band that lies on one side, the barriers can be off by about 0.3 eV"], "caution": "Some of these results are doubtful; see the notes after them.", "definitions": "The electron barrier is the sheet's conduction edge less the Fermi level, and the hole barrier the Fermi level less its valence edge. The spacing is between the two facing planes of atoms. The work of separation parts the two without letting either relax.", "free_sheet": {"structure": "α", "lattice_A": [4.028, 4.028], "ionisation_energy_eV": 6.893, "electron_affinity_eV": 5.355}, "values": {"electron_barrier_eV": -0.089, "hole_barrier_eV": 1.627, "work_function_of_slab_underside_eV": 5.208, "vacuum_level_change_on_adding_sheet_eV": -0.912, "rigid_work_of_separation_J_per_m2": 2.62, "spacing_between_outer_planes_A": 2.11}, "cells": [{"contact_thickness": "4 planes", "contact_strains": [-0.0241, -0.0241], "area_A2": 56.2, "weight": 0.5, "values": {"electron_barrier_eV": -0.234, "hole_barrier_eV": 1.772, "work_function_of_slab_underside_eV": 5.191, "vacuum_level_change_on_adding_sheet_eV": -1.011, "rigid_work_of_separation_J_per_m2": 2.258, "spacing_between_outer_planes_A": 2.16}, "largest_force_eV_per_A": 0.037, "structure_from_learned_potential": {"cell_A": [[8.056, 0.0, 0.0], [-4.028, 6.976, 0.0], [0.0, 0.0, 30.095]], "symbols": ["Se", "In", "Se", "In", "Se", "Se", "In", "Se", "In", "Se", "Se", "In", "Se", "In", "Se", "Se", "In", "Se", "In", "Se", "Re", "Re", "Re", "Re", "Re", "Re", "Re", "Re", "Re", "Re", "Re", "Re", "Re", "Re", "Re", "Re", "Re", "Re", "Re", "Re", "Re", "Re", "Re", "Re", "Re", "Re", "Re", "Re", "Re", "Re", "Re", "Re", "Re", "Re", "Re", "Re"], "positions_A": [[0.688, 6.598, 23.084], [0.662, 8.933, 21.836], [0.853, 8.802, 19.319], [2.687, 7.743, 16.591], [0.241, 6.34, 15.673], [-1.336, 10.087, 23.095], [-1.338, 12.39, 21.824], [-1.333, 12.586, 19.304], [0.567, 11.152, 17.936], [-1.345, 10.08, 15.714], [4.696, 6.598, 23.082], [4.72, 8.934, 21.838], [4.539, 8.799, 19.32], [6.724, 7.862, 17.943], [5.135, 6.339, 15.673], [2.692, 10.077, 23.093], [2.692, 12.409, 21.891], [2.7, 12.381, 19.34], [4.826, 11.147, 17.93], [2.685, 10.574, 15.676], [5.422, 0.028, 13.63], [4.012, 2.331, 13.64], [2.687, 0.025, 13.761], [2.686, 4.631, 13.642], [1.357, 2.332, 13.643], [-0.05, 0.029, 13.631], [0.022, 4.635, 13.759], [6.713, 2.267, 13.633], [5.346, 4.635, 13.762], [0.0, 6.201, 11.482], [2.685, 1.55, 11.482], [-2.685, 6.201, 11.482], [1.343, 3.876, 11.482], [0.0, 1.55, 11.482], [2.685, 6.201, 11.482], [-1.343, 3.876, 11.482], [5.37, 1.55, 11.482], [4.028, 3.876, 11.482], [5.37, 0.0, 9.182], [4.028, 2.326, 9.182], [2.685, 0.0, 9.182], [2.685, 4.651, 9.182], [1.343, 2.326, 9.182], [0.0, 0.0, 9.182], [0.0, 4.651, 9.182], [6.713, 2.326, 9.182], [5.37, 4.651, 9.182], [0.0, 6.201, 7.0], [2.685, 1.55, 7.0], [-2.685, 6.201, 7.0], [1.343, 3.876, 7.0], [0.0, 1.55, 7.0], [2.685, 6.201, 7.0], [-1.343, 3.876, 7.0], [5.37, 1.55, 7.0], [4.028, 3.876, 7.0]]}, "structure_after_dft": {"cell_A": [[8.056, 0.0, 0.0], [-4.028, 6.976, 0.0], [0.0, 0.0, 30.095]], "symbols": ["Se", "In", "Se", "In", "Se", "Se", "In", "Se", "In", "Se", "Se", "In", "Se", "In", "Se", "Se", "In", "Se", "In", "Se", "Re", "Re", "Re", "Re", "Re", "Re", "Re", "Re", "Re", "Re", "Re", "Re", "Re", "Re", "Re", "Re", "Re", "Re", "Re", "Re", "Re", "Re", "Re", "Re", "Re", "Re", "Re", "Re", "Re", "Re", "Re", "Re", "Re", "Re", "Re", "Re"], "positions_A": [[0.684, 6.598, 22.943], [0.658, 8.92, 21.678], [0.877, 8.795, 19.157], [2.686, 7.752, 16.23], [0.292, 6.37, 15.87], [-1.345, 10.076, 22.925], [-1.345, 12.389, 21.679], [-1.344, 12.64, 19.157], [0.56, 11.176, 17.85], [-1.343, 10.077, 15.874], [4.681, 6.598, 22.942], [4.708, 8.92, 21.677], [4.49, 8.794, 19.155], [6.712, 7.88, 17.849], [5.08, 6.37, 15.869], [2.683, 10.059, 22.942], [2.683, 12.402, 21.781], [2.685, 12.403, 19.226], [4.809, 11.176, 17.85], [2.685, 10.516, 15.869], [5.375, 0.002, 13.664], [4.014, 2.334, 13.686], [2.685, 0.017, 13.78], [2.685, 4.635, 13.686], [1.357, 2.334, 13.686], [-0.004, 0.002, 13.664], [0.015, 4.643, 13.78], [6.713, 2.321, 13.664], [5.356, 4.643, 13.78], [0.0, 6.201, 11.58], [2.685, 1.55, 11.58], [-2.685, 6.201, 11.58], [1.343, 3.876, 11.58], [0.0, 1.55, 11.58], [2.685, 6.201, 11.58], [-1.343, 3.876, 11.58], [5.37, 1.55, 11.58], [4.028, 3.876, 11.58], [5.37, 0.0, 9.226], [4.028, 2.326, 9.226], [2.685, 0.0, 9.226], [2.685, 4.651, 9.226], [1.343, 2.326, 9.226], [0.0, 0.0, 9.226], [0.0, 4.651, 9.226], [6.713, 2.326, 9.226], [5.37, 4.651, 9.226], [0.0, 6.201, 7.105], [2.685, 1.55, 7.105], [-2.685, 6.201, 7.105], [1.343, 3.876, 7.105], [0.0, 1.55, 7.105], [2.685, 6.201, 7.105], [-1.343, 3.876, 7.105], [5.37, 1.55, 7.105], [4.028, 3.876, 7.105]]}}, {"contact_thickness": "5 planes", "contact_strains": [-0.0241, -0.0241], "area_A2": 56.2, "weight": 0.5, "values": {"electron_barrier_eV": 0.056, "hole_barrier_eV": 1.482, "work_function_of_slab_underside_eV": 5.224, "vacuum_level_change_on_adding_sheet_eV": -0.813, "rigid_work_of_separation_J_per_m2": 2.983, "spacing_between_outer_planes_A": 2.059}, "largest_force_eV_per_A": 0.027, "structure_from_learned_potential": {"cell_A": [[8.056, 0.0, 0.0], [-4.028, 6.976, 0.0], [0.0, 0.0, 32.362]], "symbols": ["Se", "In", "Se", "In", "Se", "Se", "In", "Se", "In", "Se", "Se", "In", "Se", "In", "Se", "Se", "In", "Se", "In", "Se", "Re", "Re", "Re", "Re", "Re", "Re", "Re", "Re", "Re", "Re", "Re", "Re", "Re", "Re", "Re", "Re", "Re", "Re", "Re", "Re", "Re", "Re", "Re", "Re", "Re", "Re", "Re", "Re", "Re", "Re", "Re", "Re", "Re", "Re", "Re", "Re", "Re", "Re", "Re", "Re", "Re", "Re", "Re", "Re", "Re"], "positions_A": [[0.678, 6.603, 25.356], [0.652, 8.935, 24.102], [0.856, 8.802, 21.586], [2.686, 7.746, 18.86], [0.241, 6.338, 17.938], [-1.345, 10.09, 25.36], [-1.349, 12.394, 24.093], [-1.332, 12.588, 21.573], [0.57, 11.154, 20.203], [-1.346, 10.081, 17.983], [4.684, 6.602, 25.353], [4.708, 8.936, 24.106], [4.542, 8.801, 21.587], [6.726, 7.865, 20.209], [5.133, 6.337, 17.937], [2.681, 10.078, 25.362], [2.681, 12.413, 24.166], [2.698, 12.385, 21.614], [4.823, 11.152, 20.205], [2.686, 10.574, 17.941], [5.423, 0.028, 15.894], [4.012, 2.331, 15.905], [2.687, 0.026, 16.027], [2.686, 4.631, 15.906], [1.357, 2.332, 15.908], [-0.051, 0.03, 15.894], [0.023, 4.635, 16.024], [6.713, 2.265, 15.898], [5.345, 4.634, 16.027], [0.0, 6.201, 13.745], [2.685, 1.55, 13.745], [-2.685, 6.201, 13.745], [1.343, 3.876, 13.745], [0.0, 1.55, 13.745], [2.685, 6.201, 13.745], [-1.343, 3.876, 13.745], [5.37, 1.55, 13.745], [4.028, 3.876, 13.745], [5.37, 0.0, 11.467], [4.028, 2.326, 11.467], [2.685, 0.0, 11.467], [2.685, 4.651, 11.467], [1.343, 2.326, 11.467], [0.0, 0.0, 11.467], [0.0, 4.651, 11.467], [6.713, 2.326, 11.467], [5.37, 4.651, 11.467], [0.0, 6.201, 9.181], [2.685, 1.55, 9.181], [-2.685, 6.201, 9.181], [1.343, 3.876, 9.181], [0.0, 1.55, 9.181], [2.685, 6.201, 9.181], [-1.343, 3.876, 9.181], [5.37, 1.55, 9.181], [4.028, 3.876, 9.181], [5.37, 0.0, 7.0], [4.028, 2.326, 7.0], [2.685, 0.0, 7.0], [2.685, 4.651, 7.0], [1.343, 2.326, 7.0], [0.0, 0.0, 7.0], [0.0, 4.651, 7.0], [6.713, 2.326, 7.0], [5.37, 4.651, 7.0]]}, "structure_after_dft": {"cell_A": [[8.056, 0.0, 0.0], [-4.028, 6.976, 0.0], [0.0, 0.0, 32.362]], "symbols": ["Se", "In", "Se", "In", "Se", "Se", "In", "Se", "In", "Se", "Se", "In", "Se", "In", "Se", "Se", "In", "Se", "In", "Se", "Re", "Re", "Re", "Re", "Re", "Re", "Re", "Re", "Re", "Re", "Re", "Re", "Re", "Re", "Re", "Re", "Re", "Re", "Re", "Re", "Re", "Re", "Re", "Re", "Re", "Re", "Re", "Re", "Re", "Re", "Re", "Re", "Re", "Re", "Re", "Re", "Re", "Re", "Re", "Re", "Re", "Re", "Re", "Re", "Re"], "positions_A": [[0.681, 6.596, 25.359], [0.664, 8.92, 24.099], [0.868, 8.801, 21.582], [2.685, 7.752, 18.801], [0.258, 6.35, 17.985], [-1.342, 10.079, 25.341], [-1.342, 12.396, 24.098], [-1.341, 12.627, 21.581], [0.566, 11.177, 20.24], [-1.342, 10.078, 18.018], [4.69, 6.596, 25.359], [4.707, 8.92, 24.098], [4.505, 8.802, 21.581], [6.715, 7.876, 20.24], [5.113, 6.35, 17.985], [2.686, 10.068, 25.359], [2.686, 12.404, 24.174], [2.686, 12.403, 21.619], [4.807, 11.178, 20.239], [2.685, 10.555, 17.985], [5.401, 0.018, 15.878], [4.016, 2.332, 15.903], [2.685, 0.024, 16.023], [2.685, 4.638, 15.903], [1.354, 2.332, 15.903], [-0.031, 0.018, 15.878], [0.021, 4.639, 16.022], [6.713, 2.29, 15.878], [5.35, 4.639, 16.023], [0.0, 6.201, 13.743], [2.685, 1.55, 13.743], [-2.685, 6.201, 13.743], [1.343, 3.876, 13.743], [0.0, 1.55, 13.743], [2.685, 6.201, 13.743], [-1.343, 3.876, 13.743], [5.37, 1.55, 13.743], [4.028, 3.876, 13.743], [5.37, 0.0, 11.475], [4.028, 2.326, 11.475], [2.685, 0.0, 11.475], [2.685, 4.651, 11.475], [1.343, 2.326, 11.475], [0.0, 0.0, 11.475], [0.0, 4.651, 11.475], [6.713, 2.326, 11.475], [5.37, 4.651, 11.475], [0.0, 6.201, 9.177], [2.685, 1.55, 9.177], [-2.685, 6.201, 9.177], [1.343, 3.876, 9.177], [0.0, 1.55, 9.177], [2.685, 6.201, 9.177], [-1.343, 3.876, 9.177], [5.37, 1.55, 9.177], [4.028, 3.876, 9.177], [5.37, 0.0, 7.022], [4.028, 2.326, 7.022], [2.685, 0.0, 7.022], [2.685, 4.651, 7.022], [1.343, 2.326, 7.022], [0.0, 0.0, 7.022], [0.0, 4.651, 7.022], [6.713, 2.326, 7.022], [5.37, 4.651, 7.022]]}}], "notes_on_the_results": {"notes": ["the sheet is polar, so its ionisation energy and affinity are those of the side that faces the contact; on the free sheet's far side the vacuum level differs from that side's by −1.36 eV, in r²SCAN", "in the slab's own method the sheet's conduction edge lies at −0.22 eV from the Fermi level, so with 0.1 eV of smearing electrons enter that band and hold the Fermi level there; the electron barrier uses HSE06's edge with its spin–orbit shift, which lies at +0.13 eV from that one", "a bond in the sheet has changed by over 10%, so the barriers only say where the free sheet's edges would lie"]}, "run_times": ["starting structure from the learned potential PET-MAD, 2 runs (56 to 65 atoms): 45 to 77 s each on 16 vCPUs (AMD EPYC, Intel Xeon).", "r²SCAN+rVV10 relaxation in our DFT code, 2 runs (56 to 65 atoms): 531 to 1,811 s each on 16 vCPUs (AMD EPYC, Intel Xeon).", "r²SCAN+rVV10 single point in our DFT code, 2 runs (56 to 65 atoms): 213 to 322 s each on 16 vCPUs (AMD EPYC).", "r²SCAN+rVV10 single points on the whole and its two parts in our DFT code, 2 runs (56 to 65 atoms): 112 to 167 s each on 16 vCPUs (AMD EPYC)."]}